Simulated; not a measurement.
{"formula": "TiNb15", "space_group": "Pm-3m", "property": "magnetic moments under pressure", "method": {"name": "r²SCAN, from cells of slightly less and more volume with the shape and atoms relaxed, at 0 K", "program": "dft", "known_error": "In our tests of r²SCAN on three strongly magnetic metals, the net moment's fall with pressure was within 12% of the measured one in two of them, but three times too small in YFe₂, and in 29 crystals whose d ln m/d ln V was 1 or more, another meta-GGA found no magnetic order in half, and typically differed by a factor of two in the rest."}, "caution": "The crystal's structure or ground state is in some doubt; see the notes after the results.", "structure": {"cell": {"a": 6.601}, "sites": [["Ti", "1a", 0, 0, 0], ["Nb", "1b", 0.5, 0.5, 0.5], ["Nb", "3c", 0, 0.5, 0.5], ["Nb", "3d", 0.5, 0, 0], ["Nb", "8g", 0.2508, 0.2508, 0.2508]], "relaxed_in": "r²SCAN", "starting_structure": "a calculated one from the Open Quantum Materials Database"}, "values": {"log_moment_slope_with_log_volume": 7.94, "hydrostatic_bulk_modulus_GPa": 169}, "ground_state": {"method": "r²SCAN", "program": "dft", "energy_above_hull_meV_per_atom": 9, "magnetic_order": "antiferromagnetic", "kind_of_order_is_decided_in_this_method": false}, "notes_on_the_results": {"notes": ["With 2% less and more volume (steps of 0.02 in ln V), and the shape and atoms relaxed, in the same magnetic order, the pressure changes by +3.50 and −3.25 GPa, which is a bulk modulus of 169 GPa.", "The integral of the spin density's size, which is 0.07 μB per atom, changes by −17.69% when squeezed and by +14.08% when stretched, so d ln m/d ln V is 7.94.", "The remaining notes are on the crystal's structure and ground state.", "The magnetic order is undecided, since the lowest states are too close to rank with confidence. DFT often gives a metal weak moments that the real one lacks, so this one's may not be real."]}, "run_times": {"this_property": ["r²SCAN relaxation in a fixed cell, 3 runs (32 atoms, 6×6×6 k-mesh, spin-polarised): from 67 s (2 steps) to 1.8 min (3 steps) on 16 vCPUs (AMD EPYC), summing to 4.0 min."]}}